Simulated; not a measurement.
{"step": "O–H → H on another O, sought towards the channel's middle, in a cell of charge +1", "site": "one of the stack's own O atoms", "place": "0.2 Å into the amorphous Al₂O₃ from interface 1, amorphous InGaZn₄O₇ under amorphous Al₂O₃", "stack": "amorphous Al₂O₃ on amorphous InGaZn₄O₇", "series": ["a proton's hop in amorphous InGaZn₄O₇, towards the channel's middle, in a stack of amorphous Al₂O₃ on amorphous InGaZn₄O₇, by its depth at interface 1, amorphous InGaZn₄O₇ under amorphous Al₂O₃"], "model": "The clean cell has 273 atoms and is 11.0 × 11.0 Å in the plane. It repeats 14 Å of amorphous InGaZn₄O₇ and 11 Å of amorphous Al₂O₃, with no vacuum. The periodic stack has 14 Å of amorphous InGaZn₄O₇ and 11 Å of amorphous Al₂O₃, with two abrupt interfaces and no hydrogen. Both glasses were melted and quenched together, with walls to keep their cations from mixing, on the learned potential NEP89, and then annealed on the learned potential PET-MAD, while a restraint kept the layers from polarising along the normal. This one was chosen from 10 that r²SCAN relaxed, by their energies, gaps, built-in fields and odd coordinations. r²SCAN aged it by keeping whichever of 490 local disturbances lowered it, and relaxed its atoms and its period at a fixed area. The disorder of so small a cell leaves a built-in field of about 0.6 V/nm in the amorphous Al₂O₃, in r²SCAN. It is one model of many possible local structures.", "method": "Plane-wave PAW DFT in our DFT code, with waves that fade out about a cutoff of 510 eV and end at 561, the one k-point (¼, ¼, ¼) and 0.01 eV of Gaussian smearing. A model of springs sketched routes for this step, with its possible partners and the sides from which they meet. A learned potential followed those, and proposed 4 routes. The meta-GGA r²SCAN took a single point at each one's top, and relaxed the ends of each, with all atoms free in a fixed lattice. It ran a climbing-image nudged elastic band of five inner images on 3 of them, and the one with about the lowest top is given, with a preference for the named bonds and for low ends. The screened hybrid HSE06 then relaxed that route's ends and band again. The values in the double range-separated hybrid HISS are single points on HSE06's structures. A charge's periodic images are removed by this study's own solution of Komsa and Pasquarello's model for layered dielectrics. A band edge is the bulk's in the same functional, lined up by the potential in its layer. Every functional's start, top and end were solved with a search for lower electronic states. This is one step at one site of one model, and another mechanism can be lower. The energies have no vibrations, tunnelling or temperature.", "known_errors": "Against 10 measured activation energies of H₂'s reaction with dangling bonds and of the H's loss, with zero-point terms, HSE06 was 0.35 eV off on average (16% of their size). That missed our marks, but beat predicting no change between like cases. The others' mean misses were: HISS 0.36 eV (17%), r²SCAN 0.39 eV (18%). At the Si and Ge of a channel, its barriers counted from H₂ in the gas were on average 0.33 eV too low (21%), and its energies to free an H atom 0.48 eV too high (18%). Some of the measured barriers count from H₂ dissolved in the oxide, which could move that first error by 0.1 eV (6%) either way. Those are all in Si, SiGe, SiC or SiO₂, and no other material's, passivant's or step's energy was checked. In 162 cases drawn at random, a wider search from another seed found a top over 0.1 eV lower in r²SCAN for 11, by up to 1.05 eV (65% of its barrier). In 124 cases, VASP's r²SCAN barrier on the same structures differed by 0.01 eV on average (0.9%).", "notes": ["In r²SCAN another route's start, with the reactants placed otherwise, lies 0.28 eV under this one's, so the barrier from there is that much higher."], "conventions": "The reaction energy is the end's less the start's. Each is this route's own local minimum, with the reactants or the products side by side, and their lowest form can lie well under it. Atoms keep their numbers in the clean stack, but for added ones and the site's own H, which follow those, and z runs across the layers. Each near atom is given in one periodic image, so a bond may cross the cell's edge. An IAO charge is an atom's charge in our DFT code's intrinsic atomic orbitals. This thin cell's gap is wider than the bulk's, so it can hold a carrier on atoms that it would leave in a thick layer.", "bonds_in_HSE06": {"broken": ["Ga4–O114", "Zn28–O123", "O215–H274"], "formed": ["Ga4–O215", "O123–H274", "Al144–O222"]}, "barrier_eV": {"HSE06": 0.95, "HISS": 1.1, "r²SCAN": 0.87}, "reverse_barrier_eV": {"HSE06": 1.29, "HISS": 1.38, "r²SCAN": 1.24}, "reaction_energy_eV": {"HSE06": -0.33, "HISS": -0.28, "r²SCAN": -0.38}, "agreement_of_the_functionals": {"spread_of_the_barrier": "0.23 eV, or 24% of HSE06's barrier", "all_give_the_reaction_energy_one_sign": true}, "paths": {"HSE06": {"distance_along_it_angstrom": [0.0, 0.88, 1.69, 2.28, 2.83, 3.3, 3.86], "uncorrected_energy_eV": [0.0, 0.16, 0.96, 0.52, 0.19, -0.23, -0.33], "lengths_angstrom": {"Ga4–O114": [1.95, 1.95, 1.96, 2.0, 2.17, 2.52, 2.75], "Ga4–O215": [3.47, 3.36, 3.35, 2.96, 2.42, 1.97, 1.9], "Zn28–O123": [1.99, 2.01, 2.31, 2.43, 2.57, 2.69, 2.86], "O123–H274": [2.61, 2.14, 1.22, 0.98, 0.97, 0.97, 0.97], "Al144–O222": [2.48, 2.2, 2.14, 2.04, 2.01, 2.01, 2.05], "O215–H274": [0.98, 0.97, 1.27, 1.95, 2.43, 2.72, 2.79]}}, "r²SCAN": {"distance_along_it_angstrom": [0.0, 0.81, 1.61, 2.14, 2.75, 3.18, 3.74], "uncorrected_energy_eV": [0.0, 0.13, 0.87, 0.51, 0.11, -0.27, -0.37], "lengths_angstrom": {"Ga4–O114": [1.95, 1.96, 1.97, 2.01, 2.2, 2.53, 2.76], "Ga4–O215": [3.46, 3.34, 3.32, 2.99, 2.39, 1.97, 1.91], "Zn28–O123": [1.99, 2.01, 2.3, 2.42, 2.55, 2.67, 2.85], "O123–H274": [2.56, 2.13, 1.23, 0.99, 0.97, 0.97, 0.98], "Al144–O222": [2.4, 2.18, 2.13, 2.05, 2.01, 2.02, 2.05], "O215–H274": [0.98, 0.98, 1.28, 1.87, 2.42, 2.69, 2.76]}}}, "hydrogen's_vibrations_in_r²SCAN": {"moving_atoms_with_all_others_held": ["H274"], "harmonic_modes_per_cm": {"start": [895, 948, 3391], "top": ["1123i", 1293, 1562], "end": [795, 974, 3416]}, "zero_point_energy_to_add_eV": {"barrier": {"H": -0.148, "D": -0.104}, "reverse_barrier": {"H": -0.144, "D": -0.102}, "reaction_energy": {"H": -0.003, "D": -0.002}}}, "rates": {"about": "Estimates as (kT/h) exp(−barrier/kT), with any zero-point term above, and with no entropy or tunnelling. They are for atoms that already lie as at that end, so the supply of a reactant isn't in them. A barrier under 0.15 eV has none, nor has a path with no top between its ends, or an end that is held or that lies over a dip. The isotope ratio is from the harmonic partition functions of the modes above. An error of 0.1 eV is a factor of 18 at 125 °C, and of 6 at 400 °C.", "forward at 125 °C": {"log10_per_second": {"HSE06": 2.8, "HISS": 0.9, "r²SCAN": 3.8}, "spread_in_decades": 2.9, "rate_over_that_with_D_for_every_moving_H": 3.8}, "forward at 400 °C": {"log10_per_second": {"HSE06": 7.1, "HISS": 6.0, "r²SCAN": 7.7}, "spread_in_decades": 1.7, "rate_over_that_with_D_for_every_moving_H": 2.4}, "reverse at 125 °C": {"log10_per_second": {"HSE06": -1.6, "HISS": -2.7, "r²SCAN": -1.0}, "spread_in_decades": 1.7, "rate_over_that_with_D_for_every_moving_H": 3.8}, "reverse at 400 °C": {"log10_per_second": {"HSE06": 4.6, "HISS": 3.9, "r²SCAN": 4.9}, "spread_in_decades": 1.0, "rate_over_that_with_D_for_every_moving_H": 2.4}}, "electrons_in_HSE06": {"gap of amorphous InGaZn₄O₇, eV": 2.47, "start": {"iao_charges": {"H274": 0.39, "O123": -1.41, "O215": -0.96}}, "top": {"iao_charges": {"H274": 0.33, "O123": -1.23, "O215": -1.06}}, "end": {"iao_charges": {"H274": 0.36, "O123": -1.09, "O215": -1.02}}}, "ends_in_HSE06": {"start": [{"atom": "H274", "bonds_angstrom": {"O215": 0.977}}, {"atom": "O123", "bonds_angstrom": {"Zn53": 1.94, "Zn52": 1.948, "Zn28": 1.986, "Zn61": 2.011}, "bond_angles_degrees": [88.3, 103.5, 106.5, 107.2, 120.8, 124.7]}, {"atom": "O215", "bonds_angstrom": {"H274": 0.977, "Al168": 1.924, "Zn52": 1.991, "Zn34": 2.058}, "bond_angles_degrees": [87.4, 90.7, 97.0, 98.7, 122.9, 139.4]}], "end": [{"atom": "H274", "bonds_angstrom": {"O123": 0.973}}, {"atom": "O123", "bonds_angstrom": {"H274": 0.973, "Zn52": 2.014, "Zn53": 2.084, "Zn61": 2.127}, "bond_angles_degrees": [91.8, 92.4, 99.7, 105.3, 125.2, 127.6]}, {"atom": "O215", "bonds_angstrom": {"Al168": 1.881, "Ga4": 1.905, "Zn52": 1.98, "Zn34": 2.076}, "bond_angles_degrees": [94.0, 96.5, 109.2, 109.5, 119.5, 122.6]}]}, "near_atoms_in_HSE06_angstrom": {"start": {"H274": [-0.12, -0.01, 1.03], "O123": [-0.13, 0.84, -1.44], "O215": [0.6, -0.67, 0.95], "Zn52": [1.48, 0.03, -0.69], "Zn34": [-0.78, -2.2, 0.91], "Zn61": [-0.36, 2.52, -0.36], "Zn53": [-1.59, -0.27, -2.08], "O255": [-2.37, -0.94, 0.97], "Al168": [0.78, -0.57, 2.86], "O228": [-0.82, 0.32, 2.78], "O259": [1.54, -1.5, -1.91], "O245": [-2.05, 2.12, 0.6], "O118": [2.94, 0.88, 0.32], "Al146": [-3.13, 0.69, 0.7], "Zn28": [0.43, 1.97, -2.97], "O70": [1.65, 1.06, 2.94], "O222": [-0.23, -2.17, 2.85], "O78": [-3.36, 0.37, -1.23], "Al144": [-2.3, -0.8, 2.85], "O248": [0.47, -3.73, -0.08], "O122": [-0.27, 3.54, -2.05], "O219": [2.47, 1.75, -2.87], "Ga4": [2.16, -3.77, 0.74], "O252": [2.35, -1.19, 3.66], "O115": [2.75, -3.56, 2.53], "O114": [2.17, 5.37, 1.29]}, "top, those over 0.1 Å from the start": {"H274": [0.0, 0.0, 0.0], "O123": [-0.15, 0.63, -1.04], "O215": [0.62, -0.75, 0.82], "Zn52": [1.8, -0.16, -0.63], "Zn34": [-0.79, -2.13, 0.8], "Zn61": [-0.33, 2.48, -0.23], "Al168": [0.73, -0.49, 2.67], "O118": [3.04, 0.92, 0.36], "Zn28": [0.5, 1.9, -2.86], "O222": [-0.42, -2.09, 2.82], "Al144": [-2.18, -0.88, 2.87], "O122": [-0.28, 3.39, -1.99], "O252": [2.31, -1.16, 3.55]}, "end, those over 0.1 Å from the start": {"H274": [-0.8, 0.26, -0.09], "O123": [-0.32, 0.54, -0.88], "O215": [1.14, -1.35, 1.11], "Zn52": [1.52, -0.16, -0.43], "Zn61": [-0.32, 2.57, -0.25], "Zn53": [-1.73, -0.32, -2.15], "O255": [-2.27, -0.91, 0.92], "O228": [-0.72, 0.31, 2.73], "Zn28": [0.52, 2.15, -3.1], "O70": [1.74, 1.0, 2.95], "O222": [-0.47, -2.14, 2.91], "Al144": [-2.11, -0.92, 2.87], "O122": [-0.33, 3.38, -2.01], "Ga4": [2.06, -3.0, 0.86]}}, "other_routes_in_r²SCAN": ["Its top lies 0.33 eV under the given one's, and in it O104–H274 also forms and O77–H274 doesn't change as named.", "Its end relaxed to quite another structure.", "Its top lies 0.10 eV over the given one's."], "run_times": ["r²SCAN relaxation in our DFT code (273 atoms): 41 s on 16 vCPUs (AMD EPYC).", "r²SCAN single point with a search for lower states in our DFT code, 4 runs (273 to 274 atoms): 156 to 197 s each on 16 vCPUs (AMD EPYC).", "sketches of the reaction's routes from a model of springs: 9 s on 2 vCPUs (AMD EPYC).", "searches for saddles and their ends with a learned potential, and not DFT (274 atoms): 31 s on one shared H100.", "r²SCAN single point in our DFT code, 4 runs (274 atoms): 61 to 69 s each on 16 vCPUs (AMD EPYC).", "r²SCAN relaxation of a reaction's end in our DFT code, 8 runs (274 atoms): 95 to 264 s each on 16 vCPUs (AMD EPYC).", "r²SCAN elastic band in our DFT code, 3 runs (274 atoms): 895 to 1,006 s each on 16 vCPUs (AMD EPYC, Intel Xeon).", "HSE06 relaxation in our DFT code (273 atoms): 400 s on 16 vCPUs (AMD EPYC).", "HSE06 single point with a search for lower states in our DFT code (273 atoms): 607 s on 32 vCPUs (AMD EPYC).", "HSE06 relaxation of a reaction's end in our DFT code (274 atoms): 17 s on one H100.", "HSE06 relaxation of a reaction's end in our DFT code (274 atoms): 16 s on one H200.", "HSE06 elastic band in our DFT code (274 atoms): 78 s on one H200.", "HSE06 single point with a search for lower states in our DFT code, 2 runs (274 atoms): 39 to 42 s each on one H100.", "HSE06 single point with a search for lower states in our DFT code (274 atoms): 37 s on one H200.", "HISS single point with a search for lower states in our DFT code, 2 runs (274 atoms): 61 to 62 s each on one H100.", "HISS single point with a search for lower states in our DFT code (273 atoms): 625 s on 32 vCPUs (AMD EPYC).", "HISS single point with a search for lower states in our DFT code (274 atoms): 53 s on one H200.", "r²SCAN displacements of hydrogen in our DFT code, 3 runs (274 atoms): 205 to 225 s each on 16 vCPUs (AMD EPYC)."]}